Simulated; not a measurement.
{"formula": "Y12Co6Pd", "space_group": "Im-3", "property": "magnetic moments under pressure", "method": {"name": "r²SCAN, from cells of slightly less and more volume with the shape and atoms relaxed, at 0 K", "program": "dft", "known_error": "In our tests of r²SCAN on three strongly magnetic metals, the net moment's fall with pressure was within 12% of the measured one in two of them, but three times too small in YFe₂, and in 29 crystals whose d ln m/d ln V was 1 or more, another meta-GGA found no magnetic order in half, and typically differed by a factor of two in the rest."}, "notes": ["The remaining notes are on the crystal's structure and ground state.", "r²SCAN puts the magnetic metals Cr, Fe and Co too low in energy beside many of their compounds, so one that has been made can seem unstable, most of all where that element is among its competing phases.", "r²SCAN can give a metal moments that are too large, or that the real one lacks, and can choose the wrong order."], "caution": "The crystal's structure or ground state is in some doubt; see the notes after the results.", "structure": {"cell": {"a": 9.632}, "sites": [["Y", "24g", 0, 0.1927, 0.2999], ["Co", "12e", 0.1119, 0, 0.5], ["Pd", "2a", 0, 0, 0]], "relaxed_in": "r²SCAN", "starting_structure": "a calculated one from the Alexandria database"}, "values": {"log_moment_slope_with_log_volume": 4.44, "hydrostatic_bulk_modulus_GPa": 52.2}, "ground_state": {"method": "r²SCAN", "program": "dft", "energy_above_hull_meV_per_atom": 62, "magnetic_order": "ferrimagnetic", "kind_of_order_is_decided_in_this_method": false}, "notes_on_the_results": {"notes": ["With 2% less and more volume (steps of 0.02 in ln V), and the shape and atoms relaxed, in the same magnetic order, the pressure changes by +1.09 and −0.99 GPa, which is a bulk modulus of 52.2 GPa.", "The integral of the spin density's size, which is 0.55 μB per atom, changes by −9.16% when squeezed and by +8.59% when stretched, so d ln m/d ln V is 4.44. The net moment changes by −0.025 and +0.058 μB per formula unit.", "The remaining notes are on the crystal's structure and ground state.", "The magnetic order is undecided, since the lowest states are too close to rank with confidence."]}, "run_times": {"this_property": ["r²SCAN relaxation in a fixed cell, 3 runs (19 atoms, 6×6×6 k-mesh, spin-polarised): from 35 s (2 steps) to 63 s (4 steps) on 16 vCPUs (AMD EPYC), summing to 2.5 min."]}}